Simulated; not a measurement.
{"formula": "RbLi2PbF5", "space_group": "P4/mmm", "property": "refractive index and optical absorption", "method": {"name": "r²SCAN with spin–orbit coupling, by independent particles, with the shift that would give HSE06's gap without the coupling, and without excitons, local fields or phonons", "program": "dft", "known_error": "In our tests it missed 15 measured gaps of compounds of Tl, Pb or Bi by 0.4 eV on average, mostly too low, and eight refractive indices were 4% too high."}, "notes": ["Each transition is smeared by 0.1 eV, which limits how well an onset is placed.", "In our tests on five halides of Tl or Pb, HSE06's gap with the coupling was 0.4 to 1.0 eV narrower than the measured one.", "The remaining notes are on the crystal's structure and ground state.", "Without spin–orbit coupling, the gap in r²SCAN of a halide of Tl or Pb is typically about 10% too narrow.", "With spin–orbit coupling a gap in r²SCAN is usually too narrow, so it needn't be nearer the real one than the gap without."], "structure": {"cell": {"a": 4.003, "c": 7.788}, "sites": [["Rb", "1a", 0, 0, 0], ["Li", "2h", 0.5, 0.5, 0.2338], ["Pb", "1b", 0, 0, 0.5], ["F", "1c", 0.5, 0.5, 0], ["F", "4i", 0, 0.5, 0.3001]], "relaxed_in": "r²SCAN", "starting_structure": "a calculated one from the Alexandria database"}, "values": {"refractive_index_at_long_wavelengths": 1.62, "electronic_permittivity": 2.63, "refractive_index_at_589_nm": 1.64, "birefringence_at_long_wavelengths": 0.003, "birefringence_at_589_nm": 0.0, "abbe_number": 40, "onset_of_direct_absorption_at_1_per_μm_eV": 5.67, "onset_above_band_gap_eV": 0.01, "onset_of_direct_absorption_at_10_per_μm_eV": 5.69, "direct_absorption_at_589_nm_per_μm": 0, "efficiency_of_an_ideal_solar_cell_0.5_μm_thick_by_direct_absorption_percent": 0.0}, "ground_state": {"method": "r²SCAN", "program": "dft", "energy_above_hull_meV_per_atom": 18, "magnetic_order": "none"}, "notes_on_the_results": {"notes": ["Every transition is moved up by 0.95 eV, which without the coupling would make the least direct gap 5.99 eV, as in HSE06. The coupling narrows r²SCAN's least direct gap by 0.32 eV, to 4.72 eV, which the shift makes 5.67 eV. It narrows r²SCAN's band gap by 0.32 eV, and the same change turns the 5.98 eV in HSE06 into 5.67 eV.", "All polarisations reach 1 per μm together, at 5.67 eV.", "Up to 13 eV, the mean ε₂, smoothed by 0.1 eV, has 5 peaks, of which the lowest in energy and the most prominent are 2.7 at 6.1 eV, 4.4 at 7.9 eV, 2.6 at 9.3 eV and 1.4 at 11.1 eV.", "Without the coupling, by the same functional and shift, absorption would reach 1 per μm at 5.99 eV, which is 0.01 eV above its band gap of 5.98 eV; the spread between polarisations would be 0.94 eV; the index at 589 nm would be 1.63; the Abbe number would be 46.5; a film's efficiency would be 0.0%."]}, "run_times": {"this_property": ["r²SCAN single point (9 atoms, 64 k-points): 6 s on 4 vCPUs (Intel Xeon).", "HSE06 single point with band energies (9 atoms, 75 k-points, bands at 5 k-points): 7 s on 16 vCPUs (AMD EPYC).", "r²SCAN+SOC single point with band energies (9 atoms, 64 k-points, with a search for the band edges over many further k-points): 6 s on 16 vCPUs (AMD EPYC).", "r²SCAN+SOC single point with independent-particle optics (9 atoms, 216 k-points, 27,000-point k-mesh for the optics, 120 bands): 5.3 min on 16 vCPUs (AMD EPYC).", "r²SCAN single point with independent-particle optics (9 atoms, 216 k-points, 27,000-point k-mesh for the optics, 60 bands): 79 s on 16 vCPUs (Intel Xeon).", "r²SCAN single point with independent-particle optics (9 atoms, 128 k-points, 60 bands, k·p interpolation between the k-points): 31 s on 4 vCPUs (Intel Xeon).", "Together these used 1.9 vCPU-hours."]}}